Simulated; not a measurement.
{"material": "amorphous SiO₂/largely crystalline HfO₂ with an oxide layer of 75% Ag and 25% Mg", "family": "dipole layers between amorphous silica and largely crystalline hafnia", "design": {"dopant": "Mg", "codopant": "Ag", "share": 75}, "added_cations_1e14_per_cm2": {"Ag": 5.44, "Mg": 1.81}, "method": "Learned potentials made this structure. NEP89 quenched the two films, and PET-MAD relaxed them, and then, with every mass set to 25 u, melted the middle of the stack at 5000 K, held it at 3200 K for 4.5 ps, cooled it to 1400 K in 9 ps and then to 100 K, and relaxed it. r²SCAN at 500 eV (PAW, Γ point, dipole correction) then relaxed it for up to 12 steps, towards 0.12 eV/Å. Atoms tagged 0 stayed where the potentials put them, and those tagged 2 moved as one body. The undoped stacks' and crystalline oxides' values were calculated beforehand in the DFT code, with the same PAW files. A threshold shift is the vacuum step of a blank, which is the same stack with a layer of HfO₂, less this stack's.", "check_against_measurements": "This method missed its check: for six elements, differences between mean shifts were 0.32 V off, where 0.25 was allowed and predicting no change gives 0.44. That supports a large change's direction, and not its size. The other quantities are unchecked. No measured shift was compared for Ag.", "limits": "There is no silicon channel, gate metal or fixed charge, and the layer was put at the interface by hand. The potentials have no explicit long-range electrostatics. PET-MAD's energies favour large dipoles more than r²SCAN's do, so it probably exaggerates differences between layers. The slab's free faces can set its gap. The melt's height is fixed by an assumed volume for each oxide, which the added thickness mostly repeats.", "note": "This is one small glass. Its step scatters from glass to glass by 0.6 to 1.2 V, depending on the layer, so only the mean of many is a prediction. A state's shares are as the DFT code divides it among the atoms, and another division would give other shares.", "zero_of_the_shifts": "The blank only adds HfO₂ to HfO₂, which should shift nothing, yet its vacuum step lies 0.26 ± 0.05 V from that of the stack with no layer, for an unknown cause. So the zero of these shifts is unsure by about that much, and those from the blank were mostly more negative than the measured ones.", "threshold_shift_of_all_cells_V": {"mean": -0.831, "standard_error": 0.078, "cells": 123, "mean_from_the_stack_with_no_layer": -0.569}, "r2SCAN": {"vacuum_step_hafnia_less_silica_eV": -0.303, "slab_gap_eV": 1.672, "highest_filled_state_shares": {"O": 0.34, "Si": 0.01, "Hf": 0.02, "Ag": 0.63, "Mg": 0.0}, "lowest_empty_state_shares": {"O": 0.36, "Si": 0.03, "Hf": 0.01, "Ag": 0.59, "Mg": 0.01}, "threshold_shift_V": -1.222, "largest_force_left_eV_per_angstrom": 0.075, "dopants": {"Ag": {"effective_coordination_number": 2.99, "oxygen_bond_angstrom": 2.304, "share_of_its_oxygens_on_Si": 0.56, "share_of_its_oxygens_on_Hf": 0.67}, "Mg": {"effective_coordination_number": 4.41, "oxygen_bond_angstrom": 2.008, "share_of_its_oxygens_on_Si": 0.33, "share_of_its_oxygens_on_Hf": 0.89}}, "Si_O_Si_bridges": 42, "oxygens_on_one_Si": 12, "O_O_bonds": 0}, "structure_from_the_learned_potentials": {"cell_angstrom": [10.5, 10.5, 28.0], "elements": "O Si Si O O O Si O O O O Si O Si Si O Si Si O O O Si Si O O O O O O O O O Si O O O Si Si O O O Si O O O O Si O Si O Si O O O O Si O O Si Si O O Si Si O O Si O Si O O O Hf O O Hf O O Hf O O O Hf Hf Hf O O Hf O O Hf O O Hf O O O Hf O O O O O O Hf Hf O O O O O O O O O O O Hf Hf O O O O O O Hf Hf O O Hf O O Hf Hf Hf O O O O Hf O Hf Hf Hf Ag Mg Ag Ag O O O O O Ag Ag Ag Mg", "tags": "1101111001111010111110111011011110010100000000110000011001111100100100001221221122211221221112221111111221112112122212211121221222112222211112211111111111111", "positions_angstrom": [[1.488, 2.411, 9.342], [1.916, 1.977, 10.861], [0.545, 3.571, 8.701], [9.639, 10.407, 13.19], [10.198, 4.297, 9.878], [8.726, 2.297, 12.356], [5.209, 6.236, 15.211], [4.433, 6.752, 5.114], [5.133, 9.379, 5.61], [7.345, 9.405, 9.301], [4.855, 5.469, 9.358], [8.715, 4.895, 10.274], [9.152, 9.619, 15.67], [8.955, 9.348, 6.75], [5.008, 8.911, 13.989], [5.259, 4.156, 5.17], [1.889, 8.185, 9.315], [10.206, 10.441, 14.755], [2.281, 5.159, 13.419], [5.274, 10.447, 10.478], [8.732, 4.91, 11.876], [8.358, 6.497, 8.004], [3.857, 9.954, 11.091], [5.798, 4.807, 14.843], [2.667, 2.634, 14.155], [4.256, 7.725, 7.551], [8.779, 6.418, 9.596], [0.795, 8.039, 10.493], [6.817, 6.023, 7.928], [5.577, 3.792, 17.443], [0.998, 9.434, 14.872], [6.228, 9.896, 14.057], [6.184, 0.098, 9.191], [9.848, 2.943, 7.726], [9.446, 10.3, 7.964], [5.599, 7.348, 14.077], [4.066, 5.213, 5.548], [1.924, 3.597, 13.126], [5.896, 3.523, 7.58], [5.955, 1.586, 5.654], [10.474, 4.151, 5.437], [6.244, 3.152, 6.034], [1.408, 8.662, 7.787], [2.59, 8.597, 5.547], [10.284, 9.016, 5.825], [8.441, 7.936, 7.324], [9.171, 3.756, 12.997], [9.219, 0.163, 10.683], [6.064, 0.06, 6.268], [7.864, 3.404, 5.848], [1.165, 8.214, 6.254], [2.559, 4.74, 5.1], [1.379, 4.453, 7.603], [7.365, 1.274, 9.168], [2.404, 3.339, 11.569], [1.242, 4.994, 6.052], [0.971, 6.608, 6.083], [2.507, 6.65, 9.139], [9.645, 1.014, 12.017], [8.506, 0.098, 9.249], [4.079, 9.219, 12.541], [7.326, 4.252, 9.698], [9.262, 3.897, 6.512], [3.867, 6.323, 8.341], [3.017, 0.837, 11.09], [5.434, 0.229, 7.768], [4.122, 8.143, 5.953], [0.648, 1.412, 11.661], [6.134, 4.733, 8.641], [9.126, 5.378, 7.154], [7.634, 10.082, 6.111], [3.843, 5.244, 7.147], [3.735, 2.67, 17.705], [5.451, 7.802, 21.083], [5.45, 0.026, 20.89], [8.832, 0.425, 18.6], [8.951, 7.802, 21.082], [7.203, 5.316, 22.844], [1.801, 5.508, 15.4], [6.88, 1.866, 15.118], [8.953, 0.025, 20.89], [0.2, 2.875, 22.894], [8.951, 4.023, 22.471], [7.016, 3.598, 15.885], [0.299, 8.278, 16.61], [3.7, 5.317, 22.845], [8.949, 2.552, 21.082], [3.654, 7.917, 17.061], [3.7, 8.125, 22.897], [7.2, 2.874, 22.9], [9.151, 5.495, 18.673], [8.954, 1.846, 17.272], [8.347, 4.552, 17.053], [8.952, 9.272, 22.473], [0.201, 8.124, 22.896], [0.202, 0.067, 22.847], [9.375, 6.902, 17.165], [1.945, 5.258, 18.731], [4.935, 1.203, 17.06], [0.332, 6.826, 14.983], [8.46, 4.231, 14.352], [7.183, 6.125, 19.217], [0.179, 1.327, 19.271], [0.2, 5.317, 22.845], [1.952, 4.022, 22.471], [0.21, 2.66, 16.881], [3.698, 6.549, 18.992], [4.745, 8.924, 18.322], [7.201, 0.065, 22.847], [2.562, 4.231, 16.956], [1.93, 1.605, 17.328], [8.953, 5.276, 20.887], [3.695, 4.004, 19.212], [1.952, 0.025, 20.89], [5.452, 5.276, 20.889], [5.452, 2.551, 21.084], [7.139, 1.295, 19.353], [5.452, 4.023, 22.472], [7.2, 6.687, 21.371], [0.309, 6.488, 19.334], [7.245, 10.049, 17.565], [0.217, 4.099, 18.465], [1.952, 2.551, 21.082], [10.35, 9.534, 18.222], [3.701, 2.875, 22.897], [3.701, 1.436, 21.373], [5.331, 5.334, 18.714], [7.202, 8.124, 22.899], [1.95, 5.276, 20.888], [1.951, 9.272, 22.472], [1.774, 6.744, 17.155], [3.616, 1.139, 19.238], [0.2, 6.686, 21.37], [5.452, 9.273, 22.473], [0.2, 1.436, 21.372], [1.95, 7.803, 21.08], [3.701, 0.066, 22.848], [0.075, 1.426, 15.189], [0.292, 4.223, 15.692], [1.705, 0.128, 18.74], [2.142, 9.217, 17.363], [7.2, 1.437, 21.373], [3.7, 6.687, 21.37], [5.542, 0.177, 18.618], [2.772, 0.49, 15.098], [9.358, 5.57, 15.59], [1.52, 6.097, 11.55], [7.36, 7.897, 17.525], [0.278, 3.666, 13.048], [4.022, 9.007, 15.303], [3.613, 6.417, 15.398], [5.534, 6.591, 16.831], [3.13, 9.037, 9.956], [4.824, 2.108, 14.362], [9.101, 8.218, 11.192], [1.193, 8.462, 12.863], [7.271, 0.014, 15.571]]}, "structure_after_r2SCAN": {"cell_angstrom": [10.5, 10.5, 28.0], "elements": "O Si Si O O O Si O O O O Si O Si Si O Si Si O O O Si Si O O O O O O O O O Si O O O Si Si O O O Si O O O O Si O Si O Si O O O O Si O O Si Si O O Si Si O O Si O Si O O O Hf O O Hf O O Hf O O O Hf Hf Hf O O Hf O O Hf O O Hf O O O Hf O O O O O O Hf Hf O O O O O O O O O O O Hf Hf O O O O O O Hf Hf O O Hf O O Hf Hf Hf O O O O Hf O Hf Hf Hf Ag Mg Ag Ag O O O O O Ag Ag Ag Mg", "tags": "1101111001111010111110111011011110010100000000110000011001111100100100001221221122211221221112221111111221112112122212211121221222112222211112211111111111111", "positions_angstrom": [[1.491, 2.458, 9.368], [1.893, 2.2, 10.928], [0.545, 3.571, 8.701], [9.473, 10.748, 13.155], [10.161, 4.29, 9.865], [8.646, 2.586, 12.216], [4.869, 6.758, 15.161], [4.433, 6.752, 5.114], [5.133, 9.379, 5.61], [7.38, 9.481, 9.39], [4.85, 5.46, 9.348], [8.712, 4.963, 10.246], [8.723, 10.22, 15.589], [8.955, 9.348, 6.75], [4.692, 9.379, 13.912], [5.259, 4.156, 5.17], [1.87, 8.243, 9.29], [9.832, 11.04, 14.755], [2.025, 5.586, 13.298], [5.222, 10.505, 10.441], [8.656, 5.171, 11.824], [8.358, 6.497, 8.004], [3.742, 10.164, 11.014], [5.53, 5.351, 14.846], [2.473, 3.161, 14.202], [4.256, 7.725, 7.551], [8.799, 6.468, 9.565], [0.646, 8.131, 10.308], [6.817, 6.023, 7.928], [5.195, 4.414, 17.384], [0.662, 10.151, 15.104], [5.834, 10.45, 13.891], [6.187, 0.136, 9.195], [9.848, 2.943, 7.726], [9.446, 10.3, 7.964], [5.369, 7.879, 14.09], [4.066, 5.213, 5.548], [1.728, 3.996, 13.076], [5.896, 3.523, 7.58], [5.955, 1.586, 5.654], [10.474, 4.151, 5.437], [6.244, 3.152, 6.034], [1.408, 8.662, 7.787], [2.59, 8.597, 5.547], [10.284, 9.016, 5.825], [8.441, 7.936, 7.324], [8.992, 4.026, 12.983], [9.309, 0.436, 10.596], [6.064, 0.06, 6.268], [7.864, 3.404, 5.848], [1.165, 8.214, 6.254], [2.559, 4.74, 5.1], [1.379, 4.453, 7.603], [7.344, 1.328, 9.096], [2.288, 3.619, 11.575], [1.242, 4.994, 6.052], [0.971, 6.608, 6.083], [2.559, 6.736, 9.182], [9.598, 1.306, 11.95], [8.522, 0.189, 9.234], [3.791, 9.442, 12.469], [7.333, 4.274, 9.688], [9.262, 3.897, 6.512], [3.867, 6.323, 8.341], [3.061, 1.124, 11.07], [5.434, 0.229, 7.768], [4.122, 8.143, 5.953], [0.661, 1.622, 11.779], [6.134, 4.733, 8.641], [9.126, 5.378, 7.154], [7.634, 10.082, 6.111], [3.843, 5.244, 7.147], [3.277, 3.424, 17.491], [4.95, 8.645, 20.859], [4.949, 0.869, 20.665], [8.321, 1.241, 18.416], [8.45, 8.645, 20.857], [6.702, 6.159, 22.62], [1.404, 6.182, 15.205], [6.594, 2.392, 14.9], [8.452, 0.868, 20.666], [-0.301, 3.718, 22.67], [8.45, 4.866, 22.247], [6.702, 4.032, 15.873], [-0.134, 8.954, 16.664], [3.199, 6.16, 22.62], [8.448, 3.394, 20.857], [3.258, 8.57, 16.965], [3.199, 8.968, 22.672], [6.7, 3.717, 22.676], [8.678, 6.261, 18.461], [8.346, 2.699, 17.061], [7.936, 5.285, 16.867], [8.451, 10.115, 22.249], [-0.3, 8.967, 22.672], [-0.299, 0.91, 22.623], [8.887, 7.6, 16.906], [1.478, 6.007, 18.536], [4.447, 1.926, 16.813], [-0.078, 7.493, 14.731], [8.179, 4.562, 14.254], [6.713, 6.887, 19.017], [-0.341, 2.176, 19.004], [-0.301, 6.16, 22.62], [1.451, 4.865, 22.247], [-0.293, 3.383, 16.75], [3.236, 7.301, 18.806], [4.432, 9.635, 18.092], [6.7, 0.908, 22.622], [2.145, 4.984, 16.779], [1.456, 2.351, 17.119], [8.452, 6.119, 20.663], [3.19, 4.747, 19.028], [1.451, 0.868, 20.665], [4.951, 6.119, 20.664], [4.951, 3.394, 20.86], [6.63, 2.114, 19.124], [4.951, 4.866, 22.247], [6.7, 7.53, 21.147], [-0.171, 7.337, 19.067], [6.802, 10.819, 17.389], [-0.235, 4.877, 18.296], [1.451, 3.394, 20.858], [9.882, 10.352, 18.078], [3.2, 3.718, 22.673], [3.2, 2.279, 21.148], [4.88, 6.023, 18.552], [6.701, 8.967, 22.674], [1.449, 6.119, 20.664], [1.45, 10.115, 22.248], [1.345, 7.432, 16.924], [3.152, 1.915, 19.018], [-0.301, 7.529, 21.146], [4.951, 10.116, 22.249], [-0.301, 2.279, 21.147], [1.45, 8.646, 20.856], [3.2, 0.909, 22.624], [-0.463, 2.083, 15.082], [-0.097, 4.924, 15.556], [1.228, 0.926, 18.557], [1.761, 9.828, 17.495], [6.699, 2.28, 21.149], [3.2, 7.53, 21.146], [5.058, 0.944, 18.405], [2.538, 1.064, 15.013], [8.91, 6.218, 15.345], [1.275, 6.684, 11.701], [6.89, 8.654, 17.428], [0.103, 3.97, 13.037], [3.65, 9.554, 15.172], [3.265, 6.981, 15.223], [5.092, 7.203, 16.764], [2.986, 9.256, 9.906], [4.614, 2.576, 14.089], [9.177, 8.31, 11.362], [1.042, 8.88, 13.219], [6.893, 0.56, 15.374]]}, "run_times": ["melt and quench of 2 cells with the learned potential PET-MAD, 64 runs (157 atoms): 2,581 to 6,597 s each on 4 vCPUs (AMD EPYC, Intel Xeon).", "r²SCAN relaxation, 125 runs (157 atoms): 120 to 1,118 s each on 16 vCPUs (AMD EPYC, Intel Xeon).", "HSE06 single point, 4 runs (157 atoms): 373 to 488 s each on 16 vCPUs (AMD EPYC)."]}